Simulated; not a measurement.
{"formula": "Ca2CuO2Cl", "space_group": "R-3m", "property": "electric field gradients and quadrupole couplings", "method": {"name": "r²SCAN", "program": "dft", "known_error": "In our tests on 74 crystals, 83 quadrupole couplings of various elements lay typically 10% from the measured ones, and within 25% four times in five, though small ones can be far off."}, "notes": ["The gradients are for atoms at rest. Vzz is the tensor's principal value of largest size. A coupling is the size of eQVzz/h, for the isotope's tabulated quadrupole moment Q (Stone, IAEA, INDC(NDS)-0833, 2021).", "The remaining notes are on the crystal's structure and ground state.", "r²SCAN binds monovalent Cu in oxides too weakly against divalent Cu and the metal, by about 0.1 eV for each Cu atom in our test against measurement. So it makes Cu₂O unstable against CuO and Cu, though the real one is stable.", "r²SCAN puts Cu's and Ag's filled d levels too high, so such a compound's gap is typically 0.8 to 1.5 eV too narrow, and can close."], "structure": {"cell": {"a": 3.73, "c": 26.934}, "sites": [["Ca", "6c", 0, 0, 0.2427], ["Cu", "3a", 0, 0, 0], ["O", "6c", 0, 0, 0.0669], ["Cl", "3b", 0, 0, 0.5]], "relaxed_in": "r²SCAN", "starting_structure": "a calculated one, made by putting other elements into a structure from the Materials Project or the Crystallography Open Database and relaxing it with the learned potential PET-OMat"}, "values": {"sites": {"Ca": {"Vzz_1e21_V_per_m2": 5.2, "asymmetry": 0.0, "isotope": "43Ca", "quadrupole_coupling_size_MHz": 5.13, "highest_NQR_line_MHz": 1.1}, "Cu": {"Vzz_1e21_V_per_m2": -9.77, "asymmetry": 0.0, "Vzz_axis": "along c (towards a neighbouring O)", "isotope": "63Cu", "quadrupole_coupling_size_MHz": 52.0, "highest_NQR_line_MHz": 26.0}, "O": {"Vzz_1e21_V_per_m2": 5.33, "asymmetry": 0.0, "isotope": "17O", "quadrupole_coupling_size_MHz": 3.3, "highest_NQR_line_MHz": 0.989}, "Cl": {"Vzz_1e21_V_per_m2": 1.81, "asymmetry": 0.0, "isotope": "35Cl", "quadrupole_coupling_size_MHz": 3.58, "highest_NQR_line_MHz": 1.79}}}, "ground_state": {"method": "r²SCAN", "program": "dft", "energy_above_hull_meV_per_atom": 2, "magnetic_order": "none"}, "notes_on_the_results": {"notes": ["By Löwdin's projections, Cu's d orbitals hold 9.61 electrons, and dxy + dx²−y² − (dxz + dyz)/2 − dz² is +0.34, with z along the axis of Vzz. These counts move charge from anions to cations, so they compare only between sites with like neighbours, and to about 0.03 electron. A positive imbalance makes Vzz more positive, but uneven p orbitals, which aren't counted, often outweigh it."]}, "run_times": {"this_property": ["r²SCAN single point with electric field gradients (6 atoms, 432 k-points): 5 s on 4 vCPUs (Intel Xeon).", "r²SCAN single point (6 atoms, 432 k-points): 12 s on 4 vCPUs (Intel Xeon).", "Together these used 68 vCPU-seconds."]}}